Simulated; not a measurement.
{"formula": "Ba2AuZnSn2", "space_group": "P-6m2", "property": "plasma frequency and Fermi velocity", "method": {"name": "r²SCAN", "program": "The DFT code and BoltzTraP2 26.3.1", "known_error": "In our tests on 28 metals, its plasma frequencies missed the measured ones by 13% in the median and were mostly too high, most of all in the magnets Fe and FeSn, at 1.7 and 2.6 times the measured."}, "notes": ["BoltzTraP2 interpolated the bands from 1470 irreducible k-points. The sums over the Fermi surface are at 300 K, without spin–orbit coupling. The plasma frequency is Drude's, unscreened. All electrons are taken to have one mean free path λ, which isn't calculated. Correlations that make electrons heavier are left out."], "values": {"plasma_frequency_eV": 2.98, "rms_fermi_velocity_1e5_m_per_s": 4.44, "resistivity_times_mean_free_path_1e-16_ohm_m2": 33.0, "lowest_plasma_frequency_eV": 0.46, "highest_plasma_frequency_eV": 3.64, "resistivity_times_mean_free_path_along_best_axis_1e-16_ohm_m2": 22.7, "resistivity_times_mean_free_path_along_worst_axis_1e-16_ohm_m2": 354}, "structure": {"cell": {"a": 4.697, "c": 10.073}, "sites": [["Ba", "2g", 0, 0, 0.2449], ["Au", "1c", "1/3", "2/3", 0], ["Zn", "1f", "2/3", "1/3", 0.5], ["Sn", "1d", "1/3", "2/3", 0.5], ["Sn", "1e", "2/3", "1/3", 0]], "relaxed_in": "r²SCAN", "starting_structure": "a calculated one from the Open Quantum Materials Database"}, "ground_state": {"method": "r²SCAN", "program": "dft", "energy_above_hull_meV_per_atom": 11, "magnetic_order": "none"}, "notes_on_the_results": {"notes": ["The plasma frequency is 3.64 eV in the ab plane and 0.46 along c, with a root mean square of 2.98. On their own k-mesh, these sums have 0.55 states per eV and atom at the Fermi level.", "The resistivity times λ is 22.7 × 10⁻¹⁶ Ω m² in the ab plane and 354 along c, with a harmonic mean of 33.0."]}, "run_times": {"this_property": ["r²SCAN single point with band energies, 2 runs (6 atoms, 324 k-points): 18 s (bands at 42 k-points) and 27 s (bands at 96 k-points) on 4 vCPUs (AMD EPYC).", "r²SCAN single point with band energies, 7 runs (6 atoms, 324 k-points): from 11 s (bands at 220 k-points) to 49 s (bands at 320 k-points) on 16 vCPUs, summing to 3.0 min.", "BoltzTraP2, band interpolation and Boltzmann transport, 5 runs (6 atoms, 6 bands): from 4 s (42 irreducible k-points) to 24 s (1,470 irreducible k-points) on 4 vCPUs (AMD EPYC), summing to 48 s.", "Together these used 54 vCPU-minutes."]}}